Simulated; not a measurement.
{"material": "amorphous Al₇₂Zr₁₇Si₁₁ oxide", "family": "silicate glasses and oxynitrides", "design": {"base": "Al", "second": "Si", "second_percent": 11, "third": "Zr", "third_percent": 17, "fourth": null, "fourth_percent": 0, "nitrogen": 0}, "nominal_atomic_percent": {"Al": 27.27, "O": 62.12, "Si": 4.17, "Zr": 6.44}, "method": "One cell of this glass, which learned potentials quenched from the melt and DFT then relaxed. One cell's values scatter about the glass's. Springs kept the hot anions from pairing. So fast a quench leaves more disorder than a real glass has, and the composition may really crystallise or unmix. VASP then calculated the cells in r²SCAN+rVV10 at one k-point, without spin. A cell counts as relaxed if no force is over 0.15 eV/Å. A learned potential proposes how the ions follow a strain or a field, and directions in which it slides are pinned. That can leave one cell's modulus a fifth too high. The moduli are Voigt's averages, an upper bound. Neighbours are counted within 1.32 times the cation's usual distance to its three nearest anions, and their means are over the cations. The mean bond length averages each kind of bond's median. The formation energy is from the elements' crystals and molecules, whose runs had their own cutoff and k-meshes, with no correction. The electrons' responses are plain r²SCAN's. The spectrum is of independent electrons on a finer mesh, with the empty bands raised by HSE06's shift. Tauc's line is fitted where α is 30,000 to 200,000 per cm, and no gap is given where it ends well below the cells' lowest transitions. The index is at 633 nm, from ε∞ in a finite field, with that spectrum's dispersion.", "check_against_measurements": {"summary": "Against measurements on dense films and bulk glasses of oxides and oxynitrides, this method's mean error, and its root-mean-square error in a change, were: density 1% low and 5% (45 cases); Young's modulus 18% low and 21% (29 cases); index 1% high and 3% (34 cases); dielectric constant κ 3% low and 37% (76 cases); Tauc gap 13% low and 23% (31 cases, and 1 with no value). Over amorphous materials of all sorts, they were 1% high and 2% for 50 bond lengths, and 1% high and 13% for 53 coordination numbers. No formation energy or thermal conductivity was compared.", "properties": {"density": {"bar": "met", "least_change_taken_as_resolved": "12%"}, "Young's modulus": {"bar": "missed, with an error in a change of 21% (23% among films), against a bar of 11% and 64% for predicting no change", "least_change_taken_as_resolved": "26%"}, "refractive index": {"bar": "missed, with an error in a change of 4.1% among films, against a bar of 3.5% and 19% for predicting no change", "least_change_taken_as_resolved": "7%"}, "dielectric constant κ": {"bar": "missed, with an error in a change of 37% (45% among films), against a bar of 15% and 90% for predicting no change", "least_change_taken_as_resolved": "45%"}, "Tauc gap": {"bar": "missed, with an error in a change of 23%, against a bar of 9% and 39% for predicting no change", "least_change_taken_as_resolved": "26%"}, "mean bond length": {"bar": "missed, with an error in a change of 2.7% among films, against a bar of 2% and 22% for predicting no change", "least_change_taken_as_resolved": "4%"}, "mean coordination number": {"bar": "missed, with an error in a change of 13% (15% among films), against a bar of 10% and 69% for predicting no change", "least_change_taken_as_resolved": "17%"}}}, "atoms_in_the_cell": {"Al": 28, "O": 62, "Si": 4, "Zr": 6}, "density_g_per_cm3": 3.449, "youngs_modulus_gpa": 136.69, "mean_coordination": 4.684, "mean_bond_length_angstrom": 1.857, "formation_energy_ev_per_atom": -3.244, "bulk_modulus_gpa": 108.928, "shear_modulus_gpa": 52.946, "failures": [], "structure_from_the_learned_potential": {"cubic_cell_side_angstrom": 10.511, "positions_angstrom": {"Al": [[8.499, 3.597, 8.612], [0.783, 4.713, 7.557], [9.287, 6.041, 6.459], [0.827, 1.751, 2.18], [1.719, 6.368, 10.156], [3.243, 1.252, 3.639], [3.976, 4.793, 6.435], [7.475, 3.337, 0.949], [7.335, 6.284, 1.823], [1.435, 8.018, 7.137], [1.093, 5.55, 5.076], [3.502, 5.116, 3.671], [6.527, 5.73, 7.591], [1.251, 2.453, 5.415], [4.124, 9.754, 6.1], [5.525, 3.327, 9.1], [4.457, 7.607, 0.943], [1.933, 0.734, 8.201], [4.581, 7.812, 8.05], [0.676, 9.323, 9.489], [6.717, 4.753, 4.686], [4.567, 4.825, 0.815], [4.709, 1.69, 7.144], [10.281, 7.912, 4.298], [5.982, 1.628, 4.407], [3.072, 10.392, 0.761], [9.015, 0.993, 0.205], [5.528, 7.532, 3.657]], "O": [[8.555, 2.271, 7.542], [4.799, 0.23, 0.45], [7.06, 2.979, 4.56], [9.16, 7.743, 6.936], [4.79, 6.079, 7.486], [8.902, 0.527, 5.454], [1.246, 8.206, 5.211], [5.893, 8.626, 2.244], [8.726, 7.342, 1.825], [0.449, 1.778, 3.946], [6.921, 4.402, 8.66], [5.32, 0.844, 5.767], [2.536, 4.136, 7.432], [2.843, 5.64, 5.313], [10.108, 0.504, 9.432], [8.555, 2.703, 10.188], [6.768, 6.209, 3.556], [3.175, 8.333, 7.075], [9.003, 8.966, 3.924], [7.425, 1.972, 2.059], [3.974, 4.2, 2.294], [3.976, 4.122, 9.686], [7.181, 8.861, 5.767], [9.286, 3.798, 3.532], [2.379, 0.95, 2.049], [5.757, 6.262, 0.979], [6.871, 7.371, 8.099], [0.843, 1.582, 6.926], [7.464, 0.02, 0.211], [2.267, 2.18, 9.201], [3.975, 6.831, 3.071], [7.92, 9.819, 8.101], [0.781, 6.312, 6.818], [9.771, 1.054, 1.812], [0.758, 9.66, 7.686], [5.337, 9.369, 7.498], [1.345, 7.657, 9.04], [2.169, 10.243, 9.794], [0.647, 8.051, 2.752], [3.221, 8.866, 1.664], [7.118, 0.261, 3.847], [4.986, 4.731, 4.911], [4.84, 8.346, 9.783], [10.275, 8.967, 0.403], [4.91, 1.287, 3.07], [2.87, 2.54, 4.751], [1.367, 4.765, 9.384], [5.626, 1.538, 8.697], [8.233, 4.83, 1.405], [3.308, 6.306, 0.369], [0.383, 6.391, 0.817], [2.991, 10.246, 4.53], [5.881, 3.533, 0.352], [0.543, 4.018, 5.85], [3.363, 0.578, 7.218], [4.902, 3.414, 7.278], [9.534, 4.856, 7.911], [7.535, 5.465, 6.139], [9.897, 6.246, 4.732], [1.498, 5.271, 3.344], [0.746, 3.299, 1.402], [4.642, 8.491, 4.82]], "Si": [[10.207, 7.776, 1.424], [7.744, 8.439, 7.258], [8.037, 9.819, 4.811], [2.585, 3.701, 9.019]], "Zr": [[8.847, 1.952, 3.647], [5.983, 10.122, 9.249], [6.224, 0.132, 1.869], [2.731, 8.419, 3.702], [10.409, 4.786, 2.201], [9.557, 0.668, 7.445]]}}, "structure_relaxed_by_dft": {"cubic_cell_side_angstrom": 10.504, "positions_angstrom": {"Al": [[8.496, 3.595, 8.607], [0.782, 4.708, 7.549], [9.284, 6.042, 6.446], [0.825, 1.739, 2.179], [1.701, 6.363, 10.157], [3.245, 1.25, 3.634], [3.975, 4.795, 6.431], [7.474, 3.336, 0.954], [7.325, 6.28, 1.817], [1.423, 8.012, 7.126], [1.1, 5.554, 5.069], [3.502, 5.112, 3.67], [6.527, 5.732, 7.593], [1.253, 2.449, 5.409], [4.123, 9.741, 6.098], [5.522, 3.324, 9.097], [4.448, 7.596, 0.947], [1.937, 0.73, 8.192], [4.547, 7.809, 8.056], [0.674, 9.32, 9.479], [6.718, 4.759, 4.683], [4.56, 4.815, 0.816], [4.716, 1.684, 7.144], [10.267, 7.911, 4.289], [5.975, 1.64, 4.41], [3.074, 10.383, 0.761], [9.014, 0.988, 0.2], [5.528, 7.531, 3.657]], "O": [[8.549, 2.272, 7.53], [4.798, 0.229, 0.453], [7.06, 2.986, 4.554], [9.168, 7.754, 6.909], [4.79, 6.086, 7.488], [8.904, 0.513, 5.45], [1.242, 8.191, 5.204], [5.874, 8.623, 2.244], [8.684, 7.368, 1.799], [0.452, 1.758, 3.946], [6.917, 4.395, 8.649], [5.331, 0.835, 5.768], [2.536, 4.152, 7.434], [2.846, 5.643, 5.313], [10.112, 0.514, 9.418], [8.549, 2.699, 10.181], [6.765, 6.211, 3.551], [3.161, 8.329, 7.07], [8.983, 8.956, 3.909], [7.426, 1.973, 2.061], [3.969, 4.188, 2.296], [3.975, 4.121, 9.683], [7.168, 8.854, 5.764], [9.298, 3.791, 3.545], [2.383, 0.951, 2.045], [5.747, 6.249, 0.979], [6.902, 7.357, 8.112], [0.851, 1.583, 6.915], [7.468, 0.022, 0.21], [2.248, 2.182, 9.189], [3.977, 6.825, 3.067], [7.918, 9.818, 8.097], [0.777, 6.308, 6.812], [9.765, 1.041, 1.809], [0.767, 9.66, 7.678], [5.339, 9.342, 7.495], [1.332, 7.649, 9.033], [2.171, 10.236, 9.787], [0.634, 8.047, 2.743], [3.208, 8.854, 1.659], [7.108, 0.271, 3.85], [4.988, 4.732, 4.91], [4.833, 8.335, 9.784], [10.263, 8.974, 0.396], [4.91, 1.28, 3.071], [2.873, 2.538, 4.747], [1.357, 4.766, 9.38], [5.626, 1.531, 8.7], [8.232, 4.827, 1.419], [3.292, 6.299, 0.375], [0.361, 6.389, 0.818], [2.994, 10.235, 4.524], [5.881, 3.531, 0.354], [0.556, 4.018, 5.84], [3.371, 0.57, 7.217], [4.889, 3.41, 7.282], [9.525, 4.851, 7.895], [7.53, 5.477, 6.134], [9.898, 6.24, 4.717], [1.511, 5.267, 3.34], [0.735, 3.29, 1.402], [4.63, 8.476, 4.823]], "Si": [[10.177, 7.781, 1.417], [7.744, 8.435, 7.255], [8.023, 9.81, 4.804], [2.58, 3.702, 9.02]], "Zr": [[8.844, 1.943, 3.645], [5.987, 10.104, 9.247], [6.228, 0.136, 1.867], [2.728, 8.408, 3.695], [10.403, 4.782, 2.208], [9.559, 0.669, 7.434]]}}, "run_times": ["melt and quench on the learned potential PET-MAD-S 1.6 (with VASP's single points, to correct its pressure), 6 runs (98 to 103 atoms): 2,510 to 5,748 s each on 4 vCPUs (AMD EPYC, Intel Xeon).", "r²SCAN+rVV10 relaxation in VASP, 6 runs (98 to 103 atoms): 232 to 662 s each on 16 vCPUs (AMD EPYC).", "r²SCAN response to a field in VASP, 4 runs (98 to 103 atoms): 640 to 1,615 s each on 16 vCPUs (AMD EPYC).", "r²SCAN+rVV10 force constants in VASP, 4 runs (98 to 103 atoms): 448 to 637 s each on 16 vCPUs (AMD EPYC, Intel Xeon).", "r²SCAN+rVV10 elastic constants in VASP, 6 runs (98 to 103 atoms): 669 to 1,444 s each on 16 vCPUs (AMD EPYC, Intel Xeon).", "HSE06 levels in VASP, 4 runs (98 to 103 atoms): 153 to 345 s each on 16 vCPUs (AMD EPYC).", "r²SCAN optical spectrum in VASP, 4 runs (98 to 103 atoms): 272 to 892 s each on 16 vCPUs (AMD EPYC, Intel Xeon)."]}